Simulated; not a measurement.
{"reaction": "Y(NEtMe)3 → Y(NEtMe)2 + NEtMe", "what": "Loss of NEtMe from tris(ethylmethylamido)yttrium as a radical, in the gas", "ligands": {"NEtMe": "ethylmethylamido"}, "about": "Each species is calculated as one uncharged molecule in vacuum, in its lowest form found, whatever its form in a real solid, liquid or vapour. Molecules are chosen to fill series, and some have never been made.", "series": ["Loss of NEtMe from M(NEtMe)3 as a radical, in the gas", "Loss of X from YX3 as a radical, in the gas", "Loss of NEtMe from Y(NEtMe)Z2 as a radical, in the gas"], "method": {"program": "The DFT code, in Gaussian basis sets, with all electrons and scalar relativity (X2C).", "structures": "Shapes, conformers and spins were searched with the learned potential OrbMol-v2. The lowest few of each spin were then relaxed in PBE0-D3(BJ), which also gave the harmonic vibrations. That used x2c-TZVPPall on C and H, and the energies' basis on other atoms.", "energies": "Single points on those structures, each with a search for lower electronic states, in x2c-TZVPPall (quadruple zeta from K on) with added diffuse functions, and with no counterpoise correction. Open shells are unrestricted, and so is a singlet where that lowers it. Each species has the spin that is lowest in ωB97M-V, which is the main method. ωB97M(2) is a double hybrid. Its second-order term can fail badly for a partly filled d shell, above all in the first row.", "CCSD(T)": "On restricted Hartree–Fock orbitals, in x2c-TZVPPall, plus MP2's change on going to x2c-QZVPPall with added diffuse functions. Hf to Hg instead have cc-pwCVTZ-PP and cc-pwCVQZ-PP, with core potentials. The valence is correlated, with any shells just under it, and the rest is frozen. It isn't extrapolated to a complete basis.", "thermal_terms": "An ideal gas at 1 bar, of rigid rotors with PBE0-D3(BJ)'s unscaled harmonic vibrations. The entropy of modes under about 100 cm⁻¹ is damped by Grimme's formula. Only one conformer counts, so entropies and free energies of floppy molecules are rough. All the methods share these terms, and the spin–orbit shift.", "charges_and_bond_orders": "Intrinsic charges and spin populations come from the DFT code's own form of intrinsic atomic orbitals, and bond orders are Wiberg–Mayer indices in similar orbitals.", "spin_orbit_coupling": "Its shift is that of self-consistent two-component PBE0, in a triple-zeta basis with spin–orbit core potentials on heavy atoms. A light degenerate radical has its first-order lowering instead, and a free F, Cl or Br atom has its hydride's shift plus that lowering (an atom's from the DFT code's built-in PBE atom)."}, "check_against_measurements": "This reaction counts as unchecked, as the check had too few cases like it. On 30 measured transition metals' bond enthalpies (nearly all to F, Cl or methyl, and none of them to Zr or Hf), ωB97M-V is off by a mean of 18 kJ/mol (4.8%), and passes the marks that were set beforehand.", "check_of_the_search": "Of 139 random reactions that were searched again, with 2.5 times the effort and other random starts, 0 of 263 species and 2 of 32 saddles came out over 4 kJ/mol lower. The largest fall in a barrier was 41 kJ/mol (13%). The reaction enthalpies moved by a mean of 0.1 kJ/mol (0.04%). That leaves out 1 whose repeat hadn't ended.", "products_less_reactants": {"enthalpy_at_298_K_kJ_per_mol": {"ωB97M-V": 354.4, "PBE0-D3(BJ)": 332.2, "r²SCAN-D4": 326.5, "ωB97M(2)": 343.8, "CCSD(T)": 352.8}, "agreement": "The 5 values agree on its sign. They span 28 kJ/mol, or 8% of ωB97M-V's.", "its_parts_kJ_per_mol": {"ωB97M-V electronic energy": 360.8, "spin–orbit shift": 0.0, "PBE0-D3(BJ) zero-point energy": -6.7, "heating to 298 K": 0.3}, "PBE0-D3(BJ)_entropy_at_298_K_J_per_mol_K": 210, "ωB97M-V_Gibbs_energy_at_1_bar_kJ_per_mol": {"298 K": 292, "500 K": 247, "700 K": 204}, "D3(BJ)_dispersion's_part_of_PBE0's_value_kJ_per_mol": 23.0}, "the_broken_bond_in_PBE0-D3(BJ)": {"ligand": "NEtMe", "distances_Å": {"Y–N": 2.161}, "bond_order": 0.87, "relaxed_force_constant_N_per_m": 210, "ligand's_intrinsic_charge_e": -0.4, "ligand's_Bader_charge_e": -0.69, "electronic_energy_to_part_the_unrelaxed_fragments_kJ_per_mol": 351, "their_relaxation_afterwards_kJ_per_mol": {"the rest": -11, "the ligand": -3}}, "ceilings_on_the_rate": {"method": "A rough ceiling, as no path was searched: the equilibrium constant, times the rate at which the two products would rejoin if every collision of hard spheres 5 Å across did so, and at most kT/h. A barrier to rejoining, a change of spin or the need to line up makes the real rate lower, perhaps by powers of ten. It's the forward rate alone, in the high-pressure limit, so a small molecule at a reactor's pressure can be far slower, and a surface far faster. The rates aren't checked against measurements, and an error of 10 kJ/mol changes one 8-fold at 300 °C. The methods share their entropies, whose error can be tenfold too, and isn't in the spread.", "200 °C": {"log10_of_the_rate_per_s": {"ωB97M-V": -18.2, "PBE0-D3(BJ)": -15.8, "r²SCAN-D4": -15.1, "ωB97M(2)": -17.0, "CCSD(T)": -18.0}, "spread_across_methods_in_powers_of_ten": 3.1, "in_ωB97M-V": {"set_by": "the products' parting", "ΔH_kJ_per_mol": 352, "log10_of_the_prefactor_of_exp(−ΔH/RT)_per_s": 20.7}}, "300 °C": {"log10_of_the_rate_per_s": {"ωB97M-V": -11.4, "PBE0-D3(BJ)": -9.4, "r²SCAN-D4": -8.8, "ωB97M(2)": -10.4, "CCSD(T)": -11.2}, "spread_across_methods_in_powers_of_ten": 2.6, "in_ωB97M-V": {"set_by": "the products' parting", "ΔH_kJ_per_mol": 351, "log10_of_the_prefactor_of_exp(−ΔH/RT)_per_s": 20.6}}, "400 °C": {"log10_of_the_rate_per_s": {"ωB97M-V": -6.6, "PBE0-D3(BJ)": -4.9, "r²SCAN-D4": -4.4, "ωB97M(2)": -5.8, "CCSD(T)": -6.5}, "spread_across_methods_in_powers_of_ten": 2.2, "in_ωB97M-V": {"set_by": "the products' parting", "ΔH_kJ_per_mol": 350, "log10_of_the_prefactor_of_exp(−ΔH/RT)_per_s": 20.6}}}, "species": [{"species": "Y(NEtMe)3", "name": "tris(ethylmethylamido)yttrium", "formula": "C9H24N3Y", "spin": "singlet", "starts_relaxed": {"by the learned potential": 48, "by DFT, until clearly higher": 2}, "in_PBE0-D3(BJ)": {"bonds_to_the_centre": [{"ligand": "NEtMe", "count": 3, "distances_Å": {"Y–N": 2.161}, "bond_order": 0.87, "relaxed_force_constant_N_per_m": 210, "ligand's_intrinsic_charge_e": -0.4}], "angles_degrees": {"N–Y–N": [112]}, "centre's_charge_e": {"intrinsic": 1.2, "Bader": 2.07}, "dipole_moment_D": 3.08, "highest_filled_level_eV": -5.25, "orbital_gap_eV": 4.15, "zero_point_energy_kJ_per_mol": 856.8, "entropy_at_298_K_J_per_mol_K": 599, "strongest_harmonic_infrared_bands_[cm⁻¹,km/mol]": [[1199, 225], [1245, 234], [2922, 294], [2935, 890], [2968, 175]], "atoms_Å": "Y 0.000 0.000 0.000; C -1.559 0.785 -2.575; C -1.970 -0.661 -2.344; N -1.229 -1.251 -1.264; C -1.487 -2.659 -1.143; H -1.733 1.406 -1.688; H -0.498 0.846 -2.854; H -2.122 1.239 -3.391; H -1.813 -1.223 -3.281; H -3.059 -0.696 -2.160; H -0.901 -3.092 -0.326; H -1.232 -3.214 -2.062; H -2.546 -2.878 -0.930; C 2.320 -1.980 -0.620; C 2.130 -2.121 0.881; N 1.181 -1.166 1.383; C 1.115 -1.178 2.819; H 1.383 -2.140 -1.168; H 3.038 -2.703 -1.007; H 2.714 -0.985 -0.869; H 1.824 -3.159 1.105; H 3.111 -1.993 1.372; H 2.088 -0.952 3.286; H 0.397 -0.435 3.179; H 0.795 -2.154 3.219; C 1.011 2.508 1.551; C -0.492 2.535 1.779; N -1.158 1.517 1.013; C -2.588 1.638 1.090; H 1.522 3.277 2.132; H 1.452 1.547 1.843; H 1.247 2.704 0.496; H -0.689 2.429 2.861; H -0.869 3.537 1.509; H -2.967 1.533 2.120; H -2.947 2.615 0.723; H -3.075 0.864 0.490"}}, {"species": "Y(NEtMe)2", "name": "bis(ethylmethylamido)yttrium", "formula": "C6H16N2Y", "spin": "doublet", "⟨S²⟩_in_ωB97M-V": 0.75, "starts_relaxed": {"by the learned potential": 32, "by DFT, until clearly higher": 3}, "in_PBE0-D3(BJ)": {"bonds_to_the_centre": [{"ligand": "NEtMe", "count": 2, "distances_Å": {"Y–N": 2.111}, "bond_order": 0.98, "relaxed_force_constant_N_per_m": 249, "ligand's_intrinsic_charge_e": -0.36}], "angles_degrees": {"N–Y–N": [124]}, "centre's_charge_e": {"intrinsic": 0.73, "Bader": 1.4}, "centre's_intrinsic_spin_population": 0.98, "dipole_moment_D": 0.24, "highest_filled_level_eV": -3.82, "orbital_gap_eV": 2.26, "zero_point_energy_kJ_per_mol": 572.4, "entropy_at_298_K_J_per_mol_K": 495, "strongest_harmonic_infrared_bands_[cm⁻¹,km/mol]": [[1270, 97], [2945, 132], [2959, 134], [2984, 270], [3122, 112]], "atoms_Å": "Y 0.000 0.000 0.000; C -2.384 -1.102 3.393; C -1.849 -1.763 2.129; N -0.624 -1.190 1.628; C 0.527 -1.513 2.437; H -1.677 -1.181 4.221; H -2.576 -0.042 3.216; H -3.318 -1.572 3.710; H -2.611 -1.691 1.348; H -1.710 -2.839 2.320; H 0.692 -2.598 2.518; H 0.485 -1.106 3.455; H 1.450 -1.098 1.991; C -3.554 0.355 -0.530; C -2.739 1.214 -1.474; N -1.326 1.050 -1.271; C -0.556 1.859 -2.184; H -3.336 -0.705 -0.683; H -4.623 0.502 -0.690; H -3.334 0.603 0.512; H -3.025 2.271 -1.343; H -3.009 0.963 -2.513; H -0.729 1.594 -3.238; H -0.760 2.935 -2.076; H 0.528 1.735 -2.012"}}, {"species": "NEtMe", "name": "ethylmethylaminyl radical", "formula": "C3H8N", "smiles": "CC[N]C", "spin": "doublet", "⟨S²⟩_in_ωB97M-V": 0.754}], "run_times": ["search over shapes, conformers and spins, with the learned potential OrbMol-v2, 3 runs (12 to 37 atoms): 22 to 401 s each on 4 vCPUs (AMD EPYC, Intel Xeon).", "PBE0-D3(BJ) relaxations and vibrations, in the DFT code (37 atoms): 690 s on 16 vCPUs (AMD EPYC).", "single points in four functionals, with PBE0's charges and bond orders, in the DFT code (37 atoms): 291 s on 16 vCPUs (AMD EPYC).", "PBE0-D3(BJ) relaxations and vibrations, in the DFT code (25 atoms): 1,281 s on 8 vCPUs (AMD EPYC).", "single points in four functionals, with PBE0's charges and bond orders, in the DFT code (25 atoms): 588 s on 8 vCPUs (AMD EPYC).", "PBE0-D3(BJ) relaxations and vibrations, in the DFT code (12 atoms): 32 s on 4 vCPUs (AMD EPYC).", "single points in four functionals, with PBE0's charges and bond orders, in the DFT code (12 atoms): 47 s on 4 vCPUs (AMD EPYC).", "PBE0 single points without and with spin–orbit coupling, in the DFT code (37 atoms): 43 s on 16 vCPUs (AMD EPYC).", "CCSD(T) in a triple-zeta basis, and MP2 in a quadruple-zeta one, in the DFT code, 2 runs (25 to 37 atoms): 76 to 93 s each on one H200.", "PBE0 single points without and with spin–orbit coupling, in the DFT code (25 atoms): 239 s on 8 vCPUs (AMD EPYC).", "PBE0 single points without and with spin–orbit coupling, in the DFT code (12 atoms): 33 s on 4 vCPUs (AMD EPYC).", "CCSD(T) in a triple-zeta basis, and MP2 in a quadruple-zeta one, in the DFT code (12 atoms): 94 s on 8 vCPUs (AMD EPYC).", "PBE0-D3(BJ) single points of the two unrelaxed fragments, in the DFT code (25 atoms): 25 s on 8 vCPUs (AMD EPYC)."]}